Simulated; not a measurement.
{"formula": "YVO4", "space_group": "I4_1/a", "property": "elastic stiffness", "method": {"name": "r²SCAN, from the stresses under strains of about 1% with the atoms relaxed, at 0 K", "program": "dft", "known_error": "In our tests of r²SCAN on semiconductors and insulators without moments, the bulk modulus was typically 6% from the measured one (167 crystals), and the shear modulus 4%, mostly too high (57)."}, "notes": ["The constants are the independent ones, in Voigt's notation, with x along a and y in the plane of a and b.", "The first three moduli are a polycrystal's, as Hill's means of Reuss's and Voigt's bounds, and they give the sound speeds and the Debye temperature. The hydrostatic bulk modulus is a single crystal's, in the limit of zero pressure. The minimum conductivity is Cahill's estimate of what vibrations alone would carry in the same solid fully disordered, at high temperature, and isn't the crystal's.", "An elastically stable crystal can still have unstable vibrations.", "The remaining notes are on the crystal's structure and ground state.", "A real form can lie above another if it is made at high pressure or temperature. DFT can also misrank two forms, as r²SCAN puts rutile above anatase, and hcp Co above bcc.", "In our tests on thirteen oxides of pentavalent V, the gap in r²SCAN was from 13% narrower than the measured one to 30% wider, and more often wider."], "structure": {"origin_choice": 2, "cell": {"a": 5.028, "c": 11.203}, "sites": [["Y", "4a", 0, 0.25, 0.125], ["V", "4b", 0, 0.25, 0.625], ["O", "16f", 0.1446, 0.0034, 0.2946]], "relaxed_in": "r²SCAN", "starting_structure": "a calculated one from the Open Quantum Materials Database"}, "values": {"bulk_modulus_GPa": 155, "shear_modulus_GPa": 64.4, "young_modulus_GPa": 170, "poisson_ratio": 0.32, "elastically_stable": true, "elastic_constants_GPa": {"C11": 257, "C12": 128, "C13": 103, "C33": 223, "C44": 61.1, "C66": 76.7, "C16": 26.7}, "density_g_per_cm3": 4.78, "hydrostatic_bulk_modulus_GPa": 155, "bulk_modulus_bounds_GPa": [155, 156], "shear_modulus_bounds_GPa": [62.1, 66.7], "universal_anisotropy_index": 0.38, "bulk_over_shear_modulus": 2.41, "young_moduli_along_x_y_z_GPa": [161, 161, 168], "linear_compressibilities_along_x_y_z_per_TPa": [1.86, 1.86, 2.76], "longitudinal_sound_speed_km_per_s": 7.1, "transverse_sound_speed_km_per_s": 3.67, "mean_sound_speed_km_per_s": 4.11, "debye_temperature_K": 537, "minimum_lattice_thermal_conductivity_W_per_m_K": 1.6}, "measured": ["The measured bulk modulus is 138 ± 8 GPa, at room temperature, by high-pressure x-ray diffraction, on a powder (quoted by Errandonea and Garg, arXiv:1805.12418, 2018).", "Crystals usually soften as they warm, so a modulus that is measured at room temperature tends to lie below the true one at 0 K.", "Measured on YVO4 (I41/amd): Poisson's ratio 0.33 (single crystal, Nd-doped).", "Measured on YVO4 (I41/amd): Young's modulus 133 GPa.", "Measured: bulk modulus 138 GPa (powder, high-pressure XRD).", "Measured on YVO4 (I41/amd): density 4.22 g/cm³ (298 K).", "Measured on YVO4 (zircon type, I41/amd): density 4.25 g/cm³ (synthetic)."], "ground_state": {"method": "r²SCAN", "program": "dft", "energy_above_hull_meV_per_atom": 23, "magnetic_order": "none"}, "notes_on_the_results": {"notes": ["The remaining notes are on the crystal's structure and ground state.", "The crystal's relaxation began in space group C2/c with 12 atoms in the primitive cell, and ended within 0.03 Å of the higher symmetry of space group I4_1/a.", "The crystal lies 23 meV per atom above another structure of this formula, a measured one (COD 9009764) in space group I4_1/amd."]}, "run_times": {"this_property": ["r²SCAN relaxation in a fixed cell for the elastic constants, 4 runs (12 atoms, 128 k-points, 6 steps): 12 to 30 s each on 16 vCPUs (AMD EPYC), summing to 79 s.", "r²SCAN relaxation in a fixed cell for the elastic constants (12 atoms, 128 k-points, 1 step): 6 s on 4 vCPUs (AMD EPYC).", "Together these used 21 vCPU-minutes."]}}